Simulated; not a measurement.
{"formula": "Li2SrSnS4", "space_group": "I-42m", "property": "Raman spectrum", "method": {"name": "harmonic modes at Γ, from force constants, Born charges and Raman tensors by perturbation theory in r²SCAN, with Placzek's formula for a powder's areas at 532 nm and 300 K, off resonance", "program": "The DFT code, with our own scripts for the modes, their symmetries and their areas", "known_error": "In our tests on 40 insulators, half of 110 measured Raman lines were met within 1.4%, and nine in ten within 7%; the line of largest area was the one that is measured strongest in 8 of 10 crystals (whose spectra we took from memory), and no efficiency was set against a measured one."}, "notes": ["Strongest means of largest area. Widths aren't calculated, and a narrow line may stand taller.", "Only a few kinds of bond are examined in naming a mode's motion, so it may also stretch others.", "Stability away from Γ wasn't calculated.", "The values leave out spin–orbit coupling.", "The remaining notes are on the crystal's structure and ground state.", "The gap in r²SCAN is typically 20 to 30% too narrow, by our tests."], "caution": "Some of these results are doubtful; see the notes after them.", "values": {"lines_allowed_by_symmetry": 14, "strongest_line_cm-1": 343, "strongest_line_percent_of_area": 61, "strongest_line_efficiency_1e-9_per_cm_per_sr": 1400, "total_efficiency_1e-9_per_cm_per_sr": 2300, "lines": [{"frequency_cm-1": 100, "symmetry": "E", "area_percent_of_strongest": "<1", "kinetic_energy_and_motion": "Sr 66%, Sn 20%"}, {"frequency_cm-1": 101, "symmetry": "B2", "area_percent_of_strongest": "<1", "kinetic_energy_and_motion": "Sr 71%, Sn 20%"}, {"frequency_cm-1": 150, "symmetry": "E", "area_percent_of_strongest": 16, "kinetic_energy_and_motion": "S 68%, Sn 21%"}, {"frequency_cm-1": 158, "symmetry": "E", "area_percent_of_strongest": 6, "kinetic_energy_and_motion": "S 83%"}, {"frequency_cm-1": 165, "symmetry": "A1", "area_percent_of_strongest": 3, "kinetic_energy_and_motion": "S 100%; bends SnS₄ groups"}, {"frequency_cm-1": 181, "symmetry": "B2", "area_percent_of_strongest": 3, "kinetic_energy_and_motion": "S 71%, Sn 25%; bends SnS₄ groups"}, {"frequency_cm-1": 200, "symmetry": "B1", "area_percent_of_strongest": "<1", "kinetic_energy_and_motion": "S 97%; bends SnS₄ groups"}, {"frequency_cm-1": 208, "symmetry": "B2", "area_percent_of_strongest": 2, "kinetic_energy_and_motion": "Li 95%"}, {"frequency_cm-1": 247, "symmetry": "B1", "area_percent_of_strongest": "<1", "kinetic_energy_and_motion": "Li 97%"}, {"frequency_cm-1": 343, "symmetry": "A1", "area_percent_of_strongest": 100, "kinetic_energy_and_motion": "S 100%; stretches Sn–S symmetrically"}, {"frequency_cm-1": 343, "symmetry": "E", "area_percent_of_strongest": 2, "kinetic_energy_and_motion": "Li 95%"}, {"frequency_cm-1": 350, "symmetry": "E", "area_percent_of_strongest": 5, "kinetic_energy_and_motion": "Li 66%, S 29%"}, {"frequency_cm-1": 362, "symmetry": "B2", "area_percent_of_strongest": 11, "kinetic_energy_and_motion": "S 83%, Sn 17%; stretches Sn–S antisymmetrically"}, {"frequency_cm-1": 365, "symmetry": "E", "area_percent_of_strongest": 16, "kinetic_energy_and_motion": "S 64%, Li 22%; stretches Sn–S antisymmetrically"}], "optical_modes_by_where_symmetry_allows_them": {"Raman": "2A1 + 2B1", "Raman and infrared": "4B2 + 6E", "neither Raman nor infrared": "A2"}, "mean_electronic_permittivity": 4.65}, "structure": {"cell": {"a": 6.693, "c": 8.011}, "sites": [["Li", "4d", 0, 0.5, 0.25], ["Sr", "2a", 0, 0, 0], ["Sn", "2b", 0, 0, 0.5], ["S", "8i", 0.2074, 0.2074, 0.3289]], "relaxed_in": "r²SCAN", "starting_structure": "a measured one from the Crystallography Open Database"}, "ground_state": {"method": "r²SCAN", "program": "dft", "energy_above_hull_meV_per_atom": 0, "magnetic_order": "none"}, "notes_on_the_results": {"notes": ["In the vibration at 343 cm⁻¹, with the largest move of an atom taken as 0.1 Å, the first-order changes of length include +0.10 Å for Sn–S (2.39 Å long), −0.03 Å for Li–S (2.48 Å long) and −0.05 to 0.00 Å for Sr–S (3.09 to 3.29 Å long, and changing most at 3.09).", "With a least direct gap of only 2.98 eV in r²SCAN, the Raman strengths are rough, and in our test a gap of 1.2 eV gave ZnO the wrong strongest line. They grow fast as a gap narrows, so any error in the gap shows in them, and a laser of 2.33 eV that is near the real gap, or above it, gives other strengths, by resonance.", "Polar modes are given at their transverse frequencies, with only the Raman area that is scattered within about 15 cm⁻¹ of those. Their longitudinal and oblique waves scatter at other frequencies, up to 425 cm⁻¹, and are left out of the lines, the total and the shares."]}, "run_times": {"this_property": ["r²SCAN DFPT Γ-point phonons, permittivity and Born charges with their ground state (8 atoms, 5×5×5 k-mesh, further k-points of its own for the field's response): 12 s on 16 vCPUs (AMD EPYC).", "r²SCAN DFPT Raman tensors and χ⁽²⁾ with their ground state (8 atoms, 4×4×4 k-mesh, further k-points of its own for the field's response): 22 s on 16 vCPUs (AMD EPYC).", "Together these used 9.1 vCPU-minutes."]}}